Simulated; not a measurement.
{"material": "amorphous Hf₈₈Al₁₂ oxynitride with 41% N", "nominal_atomic_percent": {"Al": 4.6, "Hf": 33.72, "N": 25.29, "O": 36.39}, "how_its_cells_were_made": "The learned potential PET-MAD-S 1.6 cooled 6 melts of about 100 atoms (starting temperature 4400 to 4500 K) at 97 to 290 K/ps, with its pressure corrected to DFT's, to 45% of their starting temperature, and then to 300 K in a few ps. VASP, in r²SCAN+rVV10 without spin, then relaxed each glass's atoms and volume at 0 K. Springs kept the hot anions from pairing. So fast a quench leaves more disorder than a real glass has, and the composition may really crystallise or unmix.", "cell": "Number 5 of 6. One cell's values scatter about the glass's.", "atoms_in_the_cell": {"Al": 4, "Hf": 35, "N": 26, "O": 37}, "structure": {"method": "A learned potential's quench, last relaxed in r²SCAN+rVV10 by our DFT code.", "cubic_cell_side_angstrom": 10.93, "positions_angstrom": {"Al": [[2.06, 0.33, 8.27], [1.52, 2.88, 5.1], [7.1, 1.09, 9.53], [5.62, 5.18, 2.31]], "Hf": [[3.93, 0.02, 4.48], [6.22, 7.82, 3.46], [0.33, 1.21, 0.48], [1.57, 8.17, 3.47], [0.22, 3.98, 1.93], [7.57, 9.2, 8.21], [7.57, 0.69, 5.18], [2.79, 4.11, 0.05], [9.13, 9.68, 3.14], [0.35, 4.56, 7.97], [5.76, 2.53, 3.47], [0.63, 0.05, 5.14], [1.91, 9.58, 10.91], [5.89, 3.8, 10.7], [10.27, 7.44, 8.47], [5.13, 0.4, 7.24], [0.25, 6.86, 0.46], [8.1, 6.56, 5.69], [8.26, 2.08, 1.6], [8.99, 6.55, 2.71], [9.87, 1.23, 7.75], [5.71, 6.0, 8.07], [6.65, 3.22, 6.66], [3.44, 3.51, 7.7], [3.29, 1.22, 1.07], [3.59, 6.91, 1.12], [4.73, 9.02, 9.9], [7.15, 7.15, 10.9], [9.37, 3.42, 4.99], [9.08, 4.32, 10.33], [8.93, 9.99, 0.04], [5.87, 10.57, 1.79], [4.29, 5.93, 5.02], [0.84, 5.74, 5.32], [2.54, 7.72, 8.13]], "N": [[6.1, 6.83, 5.36], [0.61, 10.91, 7.18], [2.01, 4.12, 6.37], [4.43, 6.8, 3.06], [4.52, 5.07, 0.8], [0.9, 6.74, 7.29], [10.09, 4.92, 6.28], [8.44, 2.03, 6.53], [1.84, 8.13, 1.44], [7.18, 5.33, 10.04], [9.99, 2.82, 0.54], [4.47, 1.13, 2.68], [8.62, 0.1, 9.0], [6.19, 7.81, 8.91], [8.29, 8.03, 4.14], [9.76, 5.44, 1.11], [3.36, 7.48, 9.97], [7.04, 6.44, 2.04], [5.45, 1.46, 5.5], [1.74, 2.73, 1.2], [1.64, 5.49, 1.0], [7.24, 0.83, 3.1], [10.35, 5.71, 9.44], [8.67, 8.27, 9.9], [4.05, 10.36, 0.41], [6.61, 3.45, 1.79]], "O": [[4.22, 2.51, 10.72], [9.56, 2.92, 3.04], [6.13, 2.09, 8.29], [2.91, 9.73, 8.74], [6.94, 10.28, 6.55], [7.15, 0.45, 0.32], [2.29, 1.36, 4.73], [9.61, 0.31, 1.66], [3.95, 6.66, 7.2], [0.88, 4.07, 3.94], [0.82, 8.1, 9.69], [8.64, 5.28, 4.21], [4.86, 4.33, 3.77], [9.43, 10.93, 4.82], [5.42, 8.13, 0.67], [4.07, 10.06, 6.29], [5.96, 10.53, 9.0], [3.34, 1.48, 7.72], [7.32, 5.08, 7.15], [7.64, 2.66, 10.33], [10.86, 10.24, 10.61], [0.04, 9.38, 3.87], [8.77, 7.92, 7.12], [9.86, 8.21, 1.63], [5.27, 9.63, 3.52], [10.92, 2.09, 5.55], [1.71, 0.9, 9.9], [4.88, 4.31, 6.47], [4.7, 4.54, 9.03], [7.54, 9.29, 1.71], [7.3, 3.17, 4.73], [1.64, 0.04, 1.53], [2.31, 9.79, 4.41], [2.46, 6.91, 4.88], [2.07, 4.07, 9.08], [0.12, 6.69, 3.67], [10.21, 2.97, 8.67]]}}, "density": {"method": "The volume that VASP's r²SCAN+rVV10 gave after the learned potential's quench.", "known_error": "It was 4% from the measured density (root mean square) in 45 oxide glasses and dense films.", "g_per_cm3": 9.3}, "thermal_conductivity": {"method": "Calculated by the harmonic theory of Allen and Feldman, in r²SCAN+rVV10 without spin, by our plane-wave PAW DFT code. That relaxed the cell's atoms again at its volume, to 0.003 eV/Å, and found its force constants by perturbation theory, at 500 eV and Γ. They were interpolated to 4×4×4 wavevectors, with the long-ranged forces of the Born charges. A mode's diffusivity sums its couplings to the others by the heat flux, and we gave that sum's delta function a Gaussian's standard deviation of 1.1 meV, which is four spacings of the lower half of the modes. The modes have Bose–Einstein statistics, and the structure is frozen at every temperature. Anharmonicity, the long free paths of sound waves, any electrons' heat and a film's interfaces are left out.", "known_error": "It usually reads low, and it failed its check on films. For about 55 bulk oxide glasses at room temperature, it gave a median 0.8 of the measured value, and 0.65 to 1.1 for eight in ten. About a quarter of those were measured as diffusivities, which we multiplied by our own heat capacities. For 19 oxide and nitride films the median was 0.8 too, but that range was 0.5 to 1.6, and it predicted the changes between one laboratory's films no better than assuming none. In–Zn and In–Ga–Zn oxides read 0.45 to 0.75, and no oxide of Hf or Zr could be checked. Other temperatures are nearly unchecked, and the cold values can be much lower still, as Si₃N₄'s was at 100 K.", "at_300_k_w_per_m_k": 0.79, "along_x_y_and_z_at_300_k_w_per_m_k": [0.847, 0.786, 0.736], "by_temperature_w_per_m_k": {"100 K": 0.39, "150 K": 0.531, "200 K": 0.643, "250 K": 0.728, "300 K": 0.79, "400 K": 0.869, "500 K": 0.913, "600 K": 0.94}}, "dielectric_response": {"method": "Perturbation theory in r²SCAN+rVV10 by our DFT code, on a shifted 2×2×2 mesh, with the ions' part from the harmonic modes at Γ. One soft mode can dominate that part in a cell.", "known_error": "These weren't themselves checked against measurements. In 356 oxide cells both constants were a median 2% above those of a method in VASP, whose static constant erred by about 25% against measured oxides. That one was 1.6 to 1.8 times too high for five of nine films with much La or Zr, and only 0.4 to 0.6 of the four highest measured constants, those of Nb₂O₅, SrTa₂O₆, LaLuO₃ and a bismuth borate.", "electronic_dielectric_constant": 5.46, "static_dielectric_constant": 23.4, "mean_born_charges_e": {"Al": 2.92, "Hf": 4.83, "N": -3.23, "O": -2.61}}, "notes_on_the_results": {"remarks": ["2 of the 6 melts showed Bragg peaks at first, and ended amorphous only when cooled again, faster."]}, "run_times": ["r²SCAN+rVV10 relaxation, perturbation theory with a field and Allen–Feldman sums in our DFT code (102 atoms): 982 s on 16 vCPUs (AMD EPYC)."]}